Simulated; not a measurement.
{"formula": "Dy3CuSnS7", "space_group": "P6_3", "property": "piezoelectric response", "method": {"name": "r²SCAN, from the Berry phases and stresses of strained cells, the Born charges and the vibrations at Γ, at 0 K", "program": "our DFT code", "known_error": "In our tests of r²SCAN on three crystals like wurtzite, d₃₃ was 2 to 20% from the measured one, and a soft crystal's coefficients, or those whose electrons' and atoms' parts largely cancel, can be much further off; none of those tests used our PAW files with 4f in the core."}, "notes": ["The coefficients are the independent ones of one domain, in Voigt's notation, with x along a and y in the plane of a and b. e is for a held strain, and d for a free crystal. Both change sign in the inverted crystal.", "The values leave out spin–orbit coupling.", "The remaining notes are on the crystal's structure and ground state.", "Dy is calculated as trivalent, with its 4f electrons held in the core, so their moment and levels are left out. Its PAW file is pslibrary's, regenerated with an added f projector that was set by agreement with VASP.", "r²SCAN puts Cu's and Ag's filled d levels too high, so such a compound's gap is typically 0.6 to 1.1 eV too narrow, and can close.", "The ground state's values with spin–orbit coupling are our DFT code's without it, plus the changes that VASP finds in r²SCAN, since our DFT code can't add it with our PAW files that hold 4f electrons in the core."], "structure": {"cell": {"a": 9.712, "c": 6.245}, "sites": [["Dy", "6c", 0.1532, 0.3602, 0], ["Cu", "2a", 0, 0, 0.1158], ["Sn", "2b", "1/3", "2/3", 0.4348], ["S", "2b", "1/3", "2/3", 0.8162], ["S", "6c", 0.0825, 0.5607, 0.2544], ["S", "6c", 0.1165, 0.2613, 0.5823]], "relaxed_in": "r²SCAN", "starting_structure": "a calculated one from the Materials Project"}, "values": {"largest_longitudinal_e_C_per_m2": 0.84, "largest_longitudinal_d_pC_per_N": 17.6, "largest_shear_d_pC_per_N": 19.2, "size_of_hydrostatic_d_pC_per_N": 5.8, "largest_longitudinal_g_mV_m_per_N": 121, "largest_thickness_coupling_k2_percent": 6.4, "largest_shear_thickness_coupling_k2_percent": 5.7, "largest_clamped_film_e31f_C_per_m2": 0.59, "largest_harvesting_figure_GPa": 2.5, "e_C_per_m2": {"e14": 0.08, "e15": 0.18, "e31": 0.08, "e33": -0.84}, "d_pC_per_N": {"d14": 2.5, "d15": 5.6, "d31": 5.9, "d33": -17.6}, "elastic_constants_GPa": {"C11": 118, "C12": 42.5, "C13": 49.4, "C33": 81.0, "C44": 32.1}}, "ground_state": {"method": "r²SCAN", "program": "our DFT code", "energy_above_hull_meV_per_atom": 11, "magnetic_order_without_4f_moments": "none"}, "notes_on_the_results": {"notes": ["The longitudinal e is largest in size along c, at −0.84 C/m². Of that, +0.04 comes from the electrons with the atoms held, and −0.88 from the atoms' shifts, to which the vibration at 196 cm⁻¹ (76% S and 16% Dy, by kinetic energy) gives −0.83.", "A plate's most nearly longitudinal thickness vibration has a coupling k² of up to 6.4%, with the plate's normal along c. Along it, the static permittivity with the cell held is 14.6, and the stiffness against stretching is 81 GPa. A shear thickness vibration's k² is up to 5.7%, with the normal along any direction 31° from c. Its motion is along (x, y, z) = (0.78, −0.02, −0.62) if the normal lies between x and z, with an e of 0.45 C/m² in size and a stiffness at zero field of 25.0 GPa. The static permittivity along that normal is 14.9.", "In a film that its substrate holds in the plane, the transverse coefficient e₃₁,f, which is the charge on its faces for a stretch in the plane, is up to 0.59 C/m² in size, with the film's normal along c. With that normal, e₃₁,f is +0.59 C/m² for any stretch in the plane. Of the +0.59, −0.10 comes from the electrons with the atoms held, and +0.69 from the atoms' shifts, to which the vibration at 196 cm⁻¹ (76% S and 16% Dy, by kinetic energy) gives +0.46. The harvesting figure e₃₁,f²/ε is up to 2.5 GPa, with the normal along c, where the film's relative permittivity is 15.5.", "In size, the largest longitudinal d is 17.6 pC/N, along c. The largest voltage coefficient g of a plate with electrodes on its faces, which is d over the free crystal's permittivity, both along its normal, is 121 mV m/N, along c. The largest shear coefficient of any cut is 19.2 pC/N in size, with the field along any direction 33° from c, and the shear in a plane that contains the field. The hydrostatic coefficient, which is the polarisation that an equal pressure on all sides gives, is 5.8 pC/N in size. For a field along the polar axis, in whichever sense gives the larger result, the least of the three principal strain coefficients is −5.9 pC/N."]}, "run_times": {"this_property": ["Our DFT code, r²SCAN DFPT Γ-point phonons, permittivity and Born charges with their ground state (24 atoms, 45 k-points, 288-point k-mesh for the field's response in a reduced basis): 52 min on 16 vCPUs (Intel Xeon).", "Our DFT code, r²SCAN single point with Berry-phase polarisation, 2 runs (24 atoms, 96 k-points): 91 s to 1.7 min each on 4 vCPUs (Intel Xeon).", "Our DFT code, r²SCAN single point with Berry-phase polarisation, 3 runs (24 atoms, 96 k-points): 28 to 62 s each on 16 vCPUs (Intel Xeon), summing to 2.4 min.", "Together these used 15 vCPU-hours."]}}